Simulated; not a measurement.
{"formula": "TaCoB4", "space_group": "P6/mmm", "property": "orbital make-up of the electronic states", "method": {"name": "r²SCAN, with Löwdin's projections of the states", "program": "our DFT code", "known_error": "In our tests on 61 crystals, our DFT code and VASP agreed within 0.05 eV on a centre and 1 point on a share nine times in ten, but another choice of orbitals often changes a share by 10 to 60% of itself, and typically moves a centre by 0.1 eV, or by 0.3 for an early metal's d and 0.7 for a metal's p."}, "notes": ["Our DFT code projects the states on free atoms' orbitals, made orthogonal by Löwdin's method, and our own script averages over energy, so counts and shares are approximate.", "A shell's centre is the mean energy of the middle 80% of its filled states, over all its element's atoms, and its marks are the means around their 10% and 90% points. Its count includes its share of the bonds, so a formally empty shell has one too.", "Energies are from the Fermi level, and states are counted down to −12 eV, or −17 for Ta 5d and B 2p. A shell may have gaps between its marks, so its centre is a mean and needn't be a level. Weight in a distant band can pull a mark far out, and the centre too.", "Densities of states are of both spins, and are converged to about 5%, except beside narrow peaks and in dips. Those at the Fermi level are averaged over about 0.1 eV, so beside a steep edge they take in its tail.", "The rest of the states lies in shells that aren't named, such as most elements' outer s, or in no orbital, as between the atoms. Most metals' empty p shells aren't projected on, so their neighbours' counts and shares take in part of that weight.", "These states are calculated without spin–orbit coupling, which would split Ta 5d.", "The remaining notes are on the crystal's structure and ground state.", "r²SCAN puts the magnetic metals Cr, Fe and Co too low in energy beside many of their compounds, so one that has been made can seem unstable, most of all where that element is among its competing phases."], "values": {"filled_shells": {"Ta 5d": {"electrons_per_atom": 3.9, "centre_eV": -5.31, "lower_mark_eV": -10.9, "upper_mark_eV": -1.5}, "Co 3d": {"electrons_per_atom": 7.9, "centre_eV": -2.55, "lower_mark_eV": -5.8, "upper_mark_eV": -0.9}, "B 2p": {"electrons_per_atom": 2.6, "centre_eV": -6.73, "lower_mark_eV": -11.7, "upper_mark_eV": -2.8}}, "states_at_the_fermi_level_per_eV_per_atom": 0.17, "mean_states_per_eV_per_atom_in_ranges_from_the_fermi_level": {"−1.5 to 0 eV": 0.44, "−0.3 to 0 eV": 0.14, "0 to 0.3 eV": 0.19, "0 to 1.5 eV": 0.31}, "shares_at_the_fermi_level_percent": {"Co 3d": 48, "Ta 5d": 24, "B 2p": 24, "the rest": 5}, "states_at_the_fermi_level_per_eV_per_atom_of_its_element": {"Ta 5d": 0.24, "Co 3d": 0.48, "B 2p": 0.06}}, "structure": {"cell": {"a": 3.074, "c": 5.935}, "sites": [["Ta", "1a", 0, 0, 0], ["Co", "1b", 0, 0, 0.5], ["B", "4h", "1/3", "2/3", 0.2738]], "relaxed_in": "r²SCAN", "starting_structure": "a calculated one from the Open Quantum Materials Database"}, "ground_state": {"method": "r²SCAN", "program": "our DFT code", "energy_above_hull_meV_per_atom": 135, "magnetic_order": "none"}, "notes_on_the_results": {"notes": ["Within 1.5 eV of the Fermi level the density of states, per eV and atom and averaged over about 0.1 eV, is highest (1.23) at −1.40 eV. It stays above half of that from −1.58 to −1.23 eV, which reaches beyond those 1.5 eV. Within 1.5 eV of the Fermi level it is lowest (0.14) at −0.10 eV."]}, "run_times": {"this_property": ["Our DFT code, r²SCAN single point with density of states (6 atoms, 1,014 k-points, 6,875-point k-mesh for the density of states): 16 s on 4 vCPUs (AMD EPYC)."]}}